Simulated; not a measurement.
{"formula": "K2TlUCl6", "space_group": "C2/m", "property": "relaxed structure and formation energy", "method": {"name": "r²SCAN+U (U = 1 eV on uranium)", "program": "dft", "known_error": "On oxides and halides of Ce and uranium in our tests, it missed measured formation enthalpies by 0.04 eV per atom on average."}, "notes": ["A learned potential took the relaxation's first steps, and DFT finished it. No distortion of lower symmetry was looked for, except any that an order of spins or orbitals brings, so the crystal may be unstable against one.", "The values with spin–orbit coupling rest on a further run, with no atom moved and the spins started along c. All the others leave it out.", "The hull is built from a list of measured and predicted phases of these elements, in the same method. Most of those were relaxed by a learned potential and then loosely by DFT, which in a few left the potential's cell as it was.", "The energies of the metals with a U, and of O₂, F₂ and Cl₂, each have a shift that is fitted to measured formation enthalpies.", "A label such as Cl1 counts that element's sites, in the structure's order.", "The formation energy is relative to bcc K, hcp Tl, uranium's fitted energy and Cl₂'s fitted energy.", "Our list of phases has no other structure of this formula, so none was compared.", "The moments on uranium are the spins alone, without the orbital moment, which opposes the spin and is usually as large or larger. The real moments on uranium, and their order, may be quite different, or they may vanish.", "Uranium has no stable isotope, so this crystal is radioactive.", "The formation energy isn't corrected for spin–orbit coupling.", "In our tests on UO₂, CeO₂ and CeF₃, the gap in r²SCAN+U was about 1 to 3 eV too narrow (against the measured gaps in Chen and Kaltsoyannis, J. Phys. Chem. C 126, 11426, 2022; Lukens et al., Chemical Science, 2023; and Itoh et al., Journal of Luminescence, 2009).", "With spin–orbit coupling a gap in r²SCAN+U is usually too narrow, so it needn't be nearer the real one than the gap without.", "r²SCAN+U can choose the wrong magnetic order, or give one to a crystal that really has none."], "caution": "Some of these results are doubtful; see the notes after them.", "values": {"formation_energy_eV_per_atom": -2.015, "energy_above_hull_meV_per_atom": 63, "band_gap_eV": 2.27, "gap_is_direct": true, "least_direct_gap_eV": 2.27, "density_g_per_cm3": 3.49, "volume_Å3_per_atom": 34.91, "magnetic_order": "ferromagnetic", "kind_of_order_is_decided_in_this_method": false, "net_moment_μB_per_formula_unit": 3.0, "band_gap_with_spin_orbit_eV": 1.66, "dimensions_of_bonding": 3, "is_polar": false, "nearest_neighbours_Å": {"U–Cl": 2.77, "K–Cl": 3.13, "Tl–Cl": 3.13}, "neighbours": {"K": "5 Cl (1 at 3.13, 2 at 3.19 and 2 at 3.22 Å) [distorted KCl₅ square pyramid]", "Tl": "6 Cl (4 at 3.13 and 2 at 3.25 Å) [TlCl₆ octahedron, angles 82 to 98°]", "U": "6 Cl (4 at 2.77 and 2 at 2.78 Å) [UCl₆ octahedron]", "Cl1": "1 U at 2.78 Å, 1 K at 3.13 Å and 1 Tl at 3.25 Å", "Cl2": "1 U at 2.77 Å, 1 Tl at 3.13 Å and 2 K at 3.19 and 3.22 Å"}, "lowest_mixture_of_other_formulas": [{"formula": "K2UCl5", "space_group": "Pnma", "share_of_atoms": 0.8, "formation_energy_eV_per_atom": -2.305, "structure_is_from": "the Materials Project"}, {"formula": "TlCl", "space_group": "Cmcm", "share_of_atoms": 0.2, "formation_energy_eV_per_atom": -1.166, "structure_is_from": "the Materials Project"}], "energy_above_that_mixture_meV_per_atom": 63}, "structure": {"cell": {"a": 13.419, "b": 7.933, "c": 7.913, "beta": 124.02}, "sites": [["K", "4i", 0.2486, 0, 0.7114], ["Tl", "2a", 0, 0, 0], ["U", "2d", 0, 0.5, 0.5], ["Cl", "4i", 0.2765, 0, 0.1314], ["Cl", "8j", 0.0816, 0.2587, 0.3523]], "relaxed_in": "r²SCAN+U (U = 1 eV on uranium)", "before_relaxation": {"source": "a calculated one from the Alexandria database", "space_group": "C2/m", "cell": {"a": 13.584, "b": 8.08, "c": 7.865, "beta": 123.97}, "sites": [["K", "4i", 0.2488, 0, 0.7083], ["Tl", "2a", 0, 0, 0], ["U", "2d", 0, 0.5, 0.5], ["Cl", "4i", 0.2789, 0, 0.1347], ["Cl", "8j", 0.0803, 0.2622, 0.3535]]}}, "notes_on_the_results": {"notes": ["Through its 6 Cl, Tl shares corners with 6 U. Through its 6 Cl, U shares corners with 6 Tl. That count leaves out K.", "The magnetic order is undecided, since the lowest states are too close to rank with confidence. The spins lie 7.8 Å or more apart and hardly couple, so they would be paramagnetic at all but the lowest temperatures.", "The gap depends on the order: in r²SCAN+U and on the same k-points, another state, with opposed spins and no net moment, has a gap that is 0.12 eV wider.", "Occupations of the f shells' natural orbitals, out of 1 for each spin, with U = 1 eV on uranium: U, majority 1.00 × 2, 0.99, 0.05, 0.04, 0.02, 0.01 and minority 0.04 × 2, 0.03, 0.01 × 3, 0.00. These 5f orbitals are found without spin–orbit coupling, which would mix them, so the real states are combinations of them.", "The electrons with a U may settle in several states, and this is the lowest that a search found in this cell.", "The band gap is direct, at the zone-boundary point k = (0, 0, 0.5). Both edges of the gap belong to the majority spin. Here k is in the reciprocal axes of the conventional cell."]}, "run_times": {"relaxation_and_ground_state": ["The learned potential PET-OMat, first guess at the structure, which DFT may not use (10 atoms): 12 s on 4 vCPUs (AMD EPYC).", "r²SCAN+U single point, 12 runs: from 13 s (10 atoms, 16 k-points, spin-polarised, light settings) to 59 s (10 atoms, 3×3×3 k-mesh, spin-polarised) on 4 vCPUs (Intel Xeon), summing to 6.6 min.", "r²SCAN+U single point, 3 runs (20 atoms, spin-polarised, light settings): from 14 s (18 k-points) to 32 s (16 k-points) on 16 vCPUs, summing to 67 s.", "r²SCAN+U search for the lowest filling of the orbitals, 2 runs (10 atoms, 2×2×2 k-mesh, spin-polarised, light settings): 29 to 41 s each on 4 vCPUs (Intel Xeon).", "r²SCAN+U relaxation, 4 runs (spin-polarised): from 51 s (10 atoms, 128 k-points, 2 steps) to 96 s (20 atoms, 64 k-points, 2 steps) on 16 vCPUs (Intel Xeon), summing to 4.7 min.", "r²SCAN+U single point with band energies, 2 runs (10 atoms, 128 k-points, spin-polarised): 44 s (bands at 30 k-points) and 1.8 min (bands at 80 k-points) on 16 vCPUs (Intel Xeon).", "r²SCAN+U single point with band energies (10 atoms, 16 k-points, bands at 11 k-points, spin-polarised): 45 s on 4 vCPUs (Intel Xeon).", "r²SCAN+U+SOC single point with band energies, 2 runs (10 atoms, 16 k-points): 54 s (bands at 11 k-points) and 2.1 min (with a search for the band edges over many further k-points) on 16 vCPUs.", "Together these used 3.6 vCPU-hours."]}}